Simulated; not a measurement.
{"formula": "Cs2SeOF4", "space_group": "Cmcm", "property": "orbital make-up of the electronic states", "method": {"name": "r²SCAN, with Löwdin's projections of the states", "program": "our DFT code", "known_error": "In our tests on 61 crystals, our DFT code and VASP agreed within 0.05 eV on a centre and 1 point on a share nine times in ten, but another choice of orbitals often changes a share by 10 to 60% of itself, and typically moves a centre by 0.1 eV, or by 0.3 for an early metal's d and 0.7 for a metal's p."}, "notes": ["Our DFT code projects the states on free atoms' orbitals, made orthogonal by Löwdin's method, and our own script averages over energy, so counts and shares are approximate.", "A shell's centre is the mean energy of the middle 80% of its filled states, over all its element's atoms, and its marks are the means around their 10% and 90% points. Its count includes its share of the bonds, so a formally empty shell has one too.", "What a shell has below the lowest energy that is counted, as in the 2s bands of N, O and F, is left out, so its count can be short.", "Energies are from the valence-band top, and states are counted down to −12 eV, or −17 for Cs 5p. A shell may have gaps between its marks, so its centre is a mean and needn't be a level. Weight in a distant band can pull a mark far out, and the centre too.", "The shares of the highest filled and the lowest empty state are means over any states that are degenerate with them. Those within 0.3 eV can differ, since a flatter band nearby can outweigh that state.", "The rest of the states lies in shells that aren't named, such as most elements' outer s, or in no orbital, as between the atoms. Most metals' empty p shells aren't projected on, so their neighbours' counts and shares take in part of that weight.", "The empty d shell of Cs isn't projected on, so the other atoms' shares take in part of that weight.", "These states are calculated without spin–orbit coupling, which would split Cs 5p and Se 4p.", "The remaining notes are on the crystal's structure and ground state.", "The gap of a halide in r²SCAN is typically 25 to 35% too narrow, by our tests."], "values": {"filled_shells": {"Cs 5p": {"electrons_per_atom": 6.0, "centre_eV": -5.44, "lower_mark_eV": -6.0, "upper_mark_eV": -4.2}, "Se 4p": {"electrons_per_atom": 2.0, "centre_eV": -4.51, "lower_mark_eV": -6.9, "upper_mark_eV": -0.8}, "O 2p": {"electrons_per_atom": 4.8, "centre_eV": -1.49, "lower_mark_eV": -4.7, "upper_mark_eV": -0.4}, "F 2p": {"electrons_per_atom": 5.6, "centre_eV": -2.29, "lower_mark_eV": -4.9, "upper_mark_eV": -0.9}}, "shares_within_0.3_eV_of_the_valence_band_top_percent": {"F 2p": 65, "Se 4p": 12, "O 2p": 5, "the rest": 18}, "shares_within_0.3_eV_of_the_conduction_band_bottom_percent": {"Se 4p": 56, "F 2p": 21, "O 2p": 9, "the rest": 15}, "shares_of_the_highest_filled_state_percent": {"F 2p": 66, "Se 4p": 12, "O 2p": 4, "the rest": 18}, "shares_of_the_lowest_empty_state_percent": {"Se 4p": 54, "F 2p": 19, "O 2p": 8, "the rest": 19}}, "structure": {"cell": {"a": 6.467, "b": 14.47, "c": 7.152}, "sites": [["Cs", "4c", 0, 0.0506, 0.25], ["Cs", "4c", 0, 0.738, 0.25], ["Se", "4c", 0, 0.3825, 0.25], ["O", "4c", 0, 0.271, 0.25], ["F", "16h", 0.2213, 0.3888, 0.0561]], "relaxed_in": "r²SCAN", "starting_structure": "a calculated one, made by putting other elements into a structure from the Materials Project or the Crystallography Open Database and relaxing it with the learned potential PET-OMat"}, "ground_state": {"method": "r²SCAN", "program": "our DFT code", "energy_above_hull_meV_per_atom": 0, "magnetic_order": "none"}, "notes_on_the_results": {"notes": ["The highest energy at which Cs 5p holds most of the states is −4.39 eV, and the next band begins 0.45 eV above that."]}, "run_times": {"this_property": ["Our DFT code, r²SCAN single point with density of states (16 atoms, 100 k-points, 800-point k-mesh for the density of states): 26 s on 16 vCPUs (AMD EPYC)."]}}